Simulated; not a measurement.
{"formula": "ZnF2", "space_group": "Pbcn", "property": "surface energy and band edges", "of": {"face": "(0 1 1)", "termination": "F, with Zn at 0.21 Å beneath it as cut"}, "method": {"name": "r²SCAN on a slab, with HSE06 for the band edges that are marked so", "program": "dft", "known_error": "In our tests on ten faces, ionisation energies were on average 0.4 eV off in HSE06 and 0.8 in r²SCAN, and up to 1.1 and 1.7 too low (MgO), and seven faces' affinities 0.3 and 0.4 eV off on average, and up to 0.9 and 1.2; the surface energy is untested."}, "notes": ["The cut breaks 16.8 Zn–F (1.99 to 2.08 Å) bonds per nm², for the two new faces together.", "The slab is bare and stoichiometric. A learned potential (PET-OMat) chose its cut and starting positions, from which r²SCAN relaxed it, with its middle held. A reconstruction may have been missed.", "The remaining notes are on the crystal's structure and ground state.", "The gap of a halide in r²SCAN is typically 25 to 35% too narrow, by our tests."], "values": {"surface_energy_J_per_m2": 0.76, "ionisation_energy_eV": 8.13, "electron_affinity_eV": 3.7, "ionisation_energy_hse06_eV": 9.46, "electron_affinity_hse06_eV": 3.19, "gap_at_face_eV": 4.43, "tensile_surface_stress_averaged_over_directions_N_per_m": 0.5, "outer_atoms_move_out_from_slab_middle_A": {"F": -0.01}}, "structure": {"cell": {"a": 4.675, "b": 5.659, "c": 5.138}, "sites": [["Zn", "4c", 0, 0.162, 0.25], ["F", "8d", 0.2315, 0.1121, 0.5804]], "relaxed_in": "r²SCAN", "starting_structure": "a calculated one from the Materials Project", "slab": {"atoms": 60, "thickness_A": 19.0, "surface_cell": {"a": 4.67, "b": 7.64, "gamma": 90.0}}}, "ground_state": {"method": "r²SCAN", "program": "dft", "energy_above_hull_meV_per_atom": 0, "magnetic_order": "none"}, "notes_on_the_results": {"notes": ["Another cut of this face gives 0.71 J/m²."]}, "run_times": {"this_property": ["The learned potential PET-OMat, first guess at the structure, which DFT may not use (12 atoms): 10 s on 4 vCPUs (Intel Xeon).", "The learned potential PET-OMat, screening and relaxations of candidate slabs, 3 runs (at most 128 atoms): from 45 s (1 face) to 4.2 min (14 faces) on 16 vCPUs, summing to 5.8 min.", "r²SCAN relaxation in a fixed cell (24 atoms, 16 k-points, cell with vacuum, 4 steps): 16 s on 4 vCPUs (AMD EPYC 9R45).", "r²SCAN single point, 2 runs: 5 s (12 atoms, 100 k-points) and 14 s (24 atoms, 20 k-points, cell with vacuum) on 4 vCPUs (AMD EPYC 9R45).", "r²SCAN relaxation in a fixed cell, 7 runs (cell with vacuum): from 7 s (24 atoms, 12 k-points, 3 steps) to 27 s (60 atoms, 12 k-points, 5 steps) on 16 vCPUs (AMD EPYC), summing to 1.9 min.", "r²SCAN single point, 6 runs (cell with vacuum): from 10 s (36 atoms, 20 k-points) to 19 s (60 atoms, 15 k-points) on 16 vCPUs (AMD EPYC), summing to 79 s.", "r²SCAN single point, 7 runs: from 7 s (12 atoms, 100 k-points) to 21 s (36 atoms, 6 k-points, cell with vacuum) on 4 vCPUs (AMD EPYC), summing to 96 s.", "r²SCAN single point with band energies, 4 runs (cell with vacuum): from 21 s (36 atoms, 20 k-points, bands at 28 k-points) to 44 s (60 atoms, 15 k-points, bands at 29 k-points) on 16 vCPUs (AMD EPYC), summing to 2.1 min.", "r²SCAN single point with band energies, 2 runs (12 atoms, bands at 1 k-point): 5 s (54 k-points) and 6 s (36 k-points) on 4 vCPUs (AMD EPYC).", "HSE06 single point with band energies (12 atoms, 36 k-points, bands at 3 k-points): 10 s on 16 vCPUs (AMD EPYC).", "HSE06 single point, 4 runs (cell with vacuum): from 15 s (24 atoms, 9 k-points) to 34 s (36 atoms, 6 k-points) on 16 vCPUs (AMD EPYC), summing to 1.7 min.", "Together these used 3.6 vCPU-hours.", "These runs were for 4 cuts of its faces together."]}}